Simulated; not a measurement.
{"material": "amorphous SiO₂/largely crystalline HfO₂ with an oxide layer of 75% Mo and 25% Ti", "family": "dipole layers between amorphous silica and largely crystalline hafnia", "design": {"dopant": "Mo", "codopant": "Ti", "share": 25}, "added_cations_1e14_per_cm2": {"Mo": 5.44, "Ti": 1.81}, "method": "Learned potentials made this structure. NEP89 quenched the two films, and PET-MAD relaxed them, and then, with every mass set to 25 u, melted the middle of the stack at 5000 K, held it at 3200 K for 4.5 ps, cooled it to 1400 K in 9 ps and then to 100 K, and relaxed it. r²SCAN at 500 eV (PAW, Γ point, dipole correction) then relaxed it for up to 12 steps, towards 0.12 eV/Å. Atoms tagged 0 stayed where the potentials put them, and those tagged 2 moved as one body. The undoped stacks' and crystalline oxides' values were calculated beforehand in the DFT code, with the same PAW files. A threshold shift is the vacuum step of a blank, which is the same stack with a layer of HfO₂, less this stack's.", "check_against_measurements": "This method missed its check: for six elements, differences between mean shifts were 0.32 V off, where 0.25 was allowed and predicting no change gives 0.44. That supports a large change's direction, and not its size. The other quantities are unchecked. No measured shift was compared for Mo. Measured with Ti alone, in other stacks: about +0.25 V for 1 nm of its oxide (Maeng et al., Applied Physics Letters 96, 082905, 2010).", "limits": "There is no silicon channel, gate metal or fixed charge, and the layer was put at the interface by hand. The potentials have no explicit long-range electrostatics. PET-MAD's energies favour large dipoles more than r²SCAN's do, so it probably exaggerates differences between layers. The slab's free faces can set its gap. The melt's height is fixed by an assumed volume for each oxide, which the added thickness mostly repeats.", "note": "This is one small glass. Its step scatters from glass to glass by 0.6 to 1.2 V, depending on the layer, so only the mean of many is a prediction. A state's shares are as the DFT code divides it among the atoms, and another division would give other shares.", "zero_of_the_shifts": "The blank only adds HfO₂ to HfO₂, which should shift nothing, yet its vacuum step lies 0.26 ± 0.05 V from that of the stack with no layer, for an unknown cause. So the zero of these shifts is unsure by about that much, and those from the blank were mostly more negative than the measured ones.", "threshold_shift_of_all_cells_V": {"mean": -0.298, "standard_error": 0.073, "cells": 119, "mean_from_the_stack_with_no_layer": -0.015}, "r2SCAN": {"vacuum_step_hafnia_less_silica_eV": -1.741, "slab_gap_eV": 2.754, "highest_filled_state_shares": {"O": 0.94, "Si": 0.0, "Hf": 0.06, "Mo": 0.0, "Ti": 0.0}, "lowest_empty_state_shares": {"O": 0.34, "Si": 0.0, "Hf": 0.0, "Mo": 0.54, "Ti": 0.11}, "threshold_shift_V": 0.066, "largest_force_left_eV_per_angstrom": 0.066, "dopants": {"Mo": {"effective_coordination_number": 3.9, "oxygen_bond_angstrom": 1.787, "share_of_its_oxygens_on_Si": 0.08, "share_of_its_oxygens_on_Hf": 0.38}, "Ti": {"effective_coordination_number": 4.44, "oxygen_bond_angstrom": 1.871, "share_of_its_oxygens_on_Si": 0.2, "share_of_its_oxygens_on_Hf": 0.4}}, "Si_O_Si_bridges": 46, "oxygens_on_one_Si": 4, "O_O_bonds": 0}, "structure_from_the_learned_potentials": {"cell_angstrom": [10.5, 10.5, 31.0], "elements": "O O O Si O O O Si Si Si O O O O Si O O O O O O O O O O Si Si O O O Si Si O Si O O Si O O O Si Si Si O Si O O Si O O O O O O O O Si O Si O O Si Si O Si O Si Si O Si O O O Hf O O Hf O O Hf O O O Hf O O Hf Hf Hf O O Hf Hf O O O Hf Hf O O O O O O O Hf O Hf Hf Hf O O O O O O O Hf O O Hf O O Hf O Hf O O O Hf Hf O Hf O O O O O O O O Hf Hf O Mo O O O O O O O O Ti Mo O O O Mo Mo Mo O O O Ti O O O O O O O O Mo", "tags": "100111011010110110000010100110101110001000001010011100100010110000110111221221111112122221112211212222122111121212221111221121111111212112222121111111111111111111111111111111", "positions_angstrom": [[10.344, 3.194, 15.297], [8.244, 7.063, 5.466], [1.873, 1.411, 7.285], [3.006, 3.245, 13.937], [3.231, 2.283, 15.262], [2.438, 6.448, 10.474], [1.326, 9.439, 7.554], [6.688, 6.069, 11.098], [9.778, 2.658, 9.886], [7.905, 9.722, 8.761], [7.356, 0.077, 12.169], [9.821, 8.393, 6.744], [7.743, 6.96, 12.0], [1.724, 2.651, 13.141], [4.308, 3.884, 6.674], [1.824, 0.47, 11.978], [5.627, 2.894, 10.619], [9.495, 9.501, 9.09], [7.973, 9.884, 5.55], [5.726, 4.216, 5.95], [7.394, 2.097, 5.818], [3.8, 10.243, 7.779], [9.771, 1.371, 12.767], [7.485, 3.846, 7.867], [7.429, 5.824, 9.688], [7.238, 3.66, 6.254], [0.405, 1.994, 7.034], [0.582, 2.512, 10.822], [5.204, 6.486, 10.519], [1.698, 5.361, 8.021], [4.317, 7.949, 13.036], [2.68, 9.256, 8.402], [3.616, 4.303, 10.758], [3.048, 10.069, 11.415], [8.555, 1.816, 10.551], [7.784, 0.582, 7.88], [1.443, 4.853, 6.49], [3.001, 4.612, 5.98], [4.464, 3.231, 13.134], [8.394, 4.509, 5.476], [8.338, 4.94, 8.725], [3.43, 1.327, 7.674], [1.965, 6.646, 8.96], [0.536, 7.417, 9.017], [6.104, 9.846, 11.425], [4.382, 4.26, 8.278], [9.369, 4.206, 9.735], [0.031, 8.687, 8.146], [7.431, 8.528, 7.722], [2.512, 9.644, 9.956], [4.625, 0.106, 11.31], [5.67, 8.513, 12.283], [0.649, 3.451, 6.397], [0.347, 5.81, 5.687], [6.8, 9.604, 9.956], [4.195, 2.248, 6.587], [9.213, 5.822, 6.002], [9.158, 5.789, 7.629], [5.847, 3.326, 12.204], [9.852, 1.128, 6.154], [4.898, 6.253, 21.557], [0.818, 1.713, 12.209], [8.248, 0.815, 6.326], [3.086, 7.684, 8.341], [8.273, 8.459, 6.307], [10.147, 2.132, 8.429], [3.802, 5.888, 11.119], [4.37, 3.338, 9.665], [3.798, 1.894, 9.146], [8.227, 1.444, 12.112], [3.096, 8.836, 12.458], [4.485, 8.094, 14.65], [9.179, 1.021, 23.259], [5.255, 9.857, 23.96], [5.712, 2.634, 21.514], [3.981, 2.715, 25.157], [5.454, 6.178, 23.647], [4.631, 7.855, 19.62], [9.5, 7.95, 22.875], [1.396, 4.42, 21.14], [7.716, 4.048, 17.599], [7.967, 1.764, 15.862], [8.557, 3.269, 20.279], [2.875, 7.74, 24.903], [3.913, 6.401, 12.667], [1.087, 4.391, 23.464], [5.348, 2.644, 23.617], [7.809, 0.978, 24.795], [0.417, 6.387, 23.447], [2.31, 4.634, 14.482], [1.527, 1.005, 19.409], [8.132, 9.392, 18.864], [2.635, 4.394, 24.766], [3.436, 9.695, 25.352], [8.878, 3.725, 22.997], [5.979, 9.344, 21.978], [0.016, 2.589, 23.724], [2.413, 1.021, 21.14], [6.054, 8.126, 24.448], [6.903, 5.965, 25.144], [3.841, 4.298, 23.121], [6.369, 4.363, 23.24], [4.373, 1.108, 17.652], [8.769, 9.499, 24.757], [1.18, 8.335, 23.994], [1.814, 5.536, 18.196], [10.094, 5.566, 21.599], [4.305, 9.841, 18.864], [8.282, 4.913, 21.522], [8.03, 7.599, 24.318], [4.343, 0.715, 20.375], [9.177, 2.648, 25.276], [0.443, 10.285, 21.313], [1.504, 2.724, 25.329], [1.605, 6.149, 25.208], [1.159, 0.732, 23.788], [9.315, 8.745, 14.097], [6.336, 0.737, 20.997], [0.513, 5.34, 16.688], [1.951, 6.256, 22.107], [10.266, 9.828, 23.195], [3.908, 7.768, 23.245], [8.313, 0.367, 20.568], [4.622, 4.268, 20.824], [6.192, 0.035, 25.534], [6.287, 7.724, 20.803], [2.621, 9.398, 17.747], [0.523, 2.455, 21.586], [5.011, 8.852, 17.007], [3.104, 7.316, 20.915], [9.953, 1.472, 20.013], [9.935, 10.178, 18.785], [7.941, 4.291, 24.642], [7.157, 2.512, 12.745], [6.472, 0.916, 23.23], [8.001, 7.699, 19.798], [6.263, 9.709, 19.481], [6.702, 2.73, 25.125], [9.333, 6.024, 24.654], [3.858, 0.918, 23.281], [4.06, 6.006, 25.166], [1.178, 9.296, 19.125], [2.734, 1.114, 24.928], [2.956, 2.991, 21.047], [9.231, 7.038, 13.166], [1.924, 9.095, 15.136], [9.482, 5.335, 13.703], [2.936, 6.781, 16.886], [2.743, 9.372, 20.519], [7.71, 9.14, 16.946], [5.44, 3.434, 16.28], [7.268, 6.7, 22.489], [10.41, 7.276, 12.015], [0.546, 4.997, 14.987], [9.602, 1.832, 16.22], [0.093, 8.337, 17.114], [0.335, 7.014, 14.742], [6.865, 1.699, 19.013], [7.011, 3.468, 19.004], [0.207, 8.763, 15.429], [4.053, 2.706, 16.886], [6.682, 5.029, 20.246], [5.115, 3.646, 18.936], [6.358, 4.859, 12.123], [3.348, 8.309, 16.257], [3.05, 5.36, 19.996], [1.533, 7.324, 19.434], [10.284, 0.186, 15.73], [2.87, 3.879, 17.558], [6.469, 10.071, 14.644], [9.763, 2.083, 17.991], [7.162, 7.361, 14.856], [0.669, 4.4, 19.365], [6.455, 8.728, 15.649]]}, "structure_after_r2SCAN": {"cell_angstrom": [10.5, 10.5, 31.0], "elements": "O O O Si O O O Si Si Si O O O O Si O O O O O O O O O O Si Si O O O Si Si O Si O O Si O O O Si Si Si O Si O O Si O O O O O O O O Si O Si O O Si Si O Si O Si Si O Si O O O Hf O O Hf O O Hf O O O Hf O O Hf Hf Hf O O Hf Hf O O O Hf Hf O O O O O O O Hf O Hf Hf Hf O O O O O O O Hf O O Hf O O Hf O Hf O O O Hf Hf O Hf O O O O O O O O Hf Hf O Mo O O O O O O O O Ti Mo O O O Mo Mo Mo O O O Ti O O O O O O O O Mo", "tags": "100111011010110110000010100110101110001000001010011100100010110000110111221221111112122221112211212222122111121212221111221121111111212112222121111111111111111111111111111111", "positions_angstrom": [[10.535, 3.216, 15.098], [8.244, 7.063, 5.466], [1.873, 1.411, 7.285], [3.109, 3.223, 13.88], [3.379, 2.287, 15.211], [2.454, 6.426, 10.465], [1.326, 9.439, 7.554], [6.718, 6.101, 11.064], [9.803, 2.667, 9.884], [7.905, 9.722, 8.761], [7.385, 0.094, 12.138], [9.821, 8.393, 6.744], [7.78, 7.006, 11.94], [1.846, 2.594, 13.091], [4.308, 3.884, 6.674], [1.811, 0.418, 11.955], [5.686, 2.918, 10.574], [9.495, 9.501, 9.09], [7.973, 9.884, 5.55], [5.726, 4.216, 5.95], [7.394, 2.097, 5.818], [3.8, 10.243, 7.779], [9.816, 1.377, 12.764], [7.485, 3.846, 7.867], [7.442, 5.864, 9.651], [7.238, 3.66, 6.254], [0.405, 1.994, 7.034], [0.609, 2.528, 10.823], [5.221, 6.476, 10.482], [1.698, 5.361, 8.021], [4.395, 7.937, 12.979], [2.68, 9.256, 8.402], [3.639, 4.286, 10.754], [3.071, 10.058, 11.416], [8.6, 1.797, 10.539], [7.784, 0.582, 7.88], [1.443, 4.853, 6.49], [3.001, 4.612, 5.98], [4.556, 3.233, 13.08], [8.394, 4.509, 5.476], [8.338, 4.94, 8.725], [3.43, 1.327, 7.674], [1.965, 6.646, 8.96], [0.536, 7.417, 9.017], [6.119, 9.882, 11.398], [4.382, 4.26, 8.278], [9.361, 4.207, 9.747], [0.031, 8.687, 8.146], [7.431, 8.528, 7.722], [2.542, 9.629, 9.96], [4.635, 0.137, 11.323], [5.714, 8.515, 12.196], [0.649, 3.451, 6.397], [0.347, 5.81, 5.687], [6.794, 9.628, 9.935], [4.195, 2.248, 6.587], [9.213, 5.822, 6.002], [9.158, 5.789, 7.629], [5.925, 3.348, 12.158], [9.852, 1.128, 6.154], [5.318, 6.188, 21.334], [0.863, 1.701, 12.19], [8.248, 0.815, 6.326], [3.086, 7.684, 8.341], [8.273, 8.459, 6.307], [10.147, 2.132, 8.429], [3.828, 5.875, 11.093], [4.392, 3.332, 9.655], [3.798, 1.894, 9.146], [8.277, 1.446, 12.098], [3.152, 8.827, 12.458], [4.705, 8.066, 14.567], [9.562, 0.957, 23.031], [5.638, 9.793, 23.732], [6.144, 2.594, 21.277], [4.365, 2.651, 24.93], [5.838, 6.114, 23.419], [5.024, 7.809, 19.441], [9.886, 7.889, 22.648], [1.834, 4.34, 20.97], [8.073, 3.988, 17.317], [8.265, 1.622, 15.717], [8.953, 3.242, 20.012], [3.258, 7.676, 24.676], [3.967, 6.396, 12.635], [1.47, 4.327, 23.236], [5.732, 2.581, 23.389], [8.192, 0.914, 24.567], [0.8, 6.323, 23.219], [2.427, 4.632, 14.372], [1.936, 0.96, 19.259], [8.518, 9.404, 18.62], [3.018, 4.33, 24.539], [3.819, 9.631, 25.124], [9.262, 3.667, 22.762], [6.411, 9.273, 21.767], [0.4, 2.525, 23.496], [2.829, 0.971, 20.982], [6.437, 8.062, 24.221], [7.286, 5.901, 24.917], [4.224, 4.234, 22.894], [6.752, 4.299, 23.012], [4.678, 1.058, 17.488], [9.152, 9.435, 24.53], [1.564, 8.271, 23.766], [2.103, 5.479, 18.04], [10.497, 5.496, 21.383], [4.662, 9.793, 18.705], [8.688, 4.853, 21.273], [8.413, 7.535, 24.091], [4.747, 0.659, 20.213], [9.561, 2.584, 25.049], [0.822, 10.147, 21.08], [1.887, 2.66, 25.101], [1.988, 6.085, 24.98], [1.542, 0.668, 23.561], [9.53, 8.768, 14.024], [6.75, 0.692, 20.78], [0.707, 5.35, 16.602], [2.369, 6.189, 21.939], [10.649, 9.764, 22.968], [4.292, 7.704, 23.018], [8.719, 0.382, 20.334], [5.033, 4.217, 20.571], [6.576, -0.029, 25.307], [6.717, 7.675, 20.566], [2.942, 9.326, 17.678], [0.941, 2.368, 21.4], [5.31, 8.782, 16.886], [3.518, 7.254, 20.746], [10.373, 1.482, 19.759], [10.333, 10.179, 18.589], [8.324, 4.227, 24.414], [7.229, 2.539, 12.709], [6.855, 0.852, 23.003], [8.432, 7.711, 19.557], [6.653, 9.673, 19.275], [7.086, 2.666, 24.897], [9.716, 5.96, 24.427], [4.242, 0.854, 23.053], [4.443, 5.942, 24.938], [1.508, 9.233, 19.089], [3.117, 1.05, 24.7], [3.386, 2.917, 20.846], [9.257, 7.088, 13.112], [2.225, 9.108, 15.08], [9.507, 5.436, 13.766], [3.196, 6.719, 16.74], [3.149, 9.31, 20.402], [7.982, 9.151, 16.73], [5.736, 3.334, 16.023], [7.669, 6.636, 22.247], [10.423, 7.246, 11.929], [0.685, 5.04, 14.891], [9.908, 1.793, 16.005], [0.304, 8.302, 16.961], [0.668, 7.03, 14.592], [7.259, 1.643, 18.751], [7.404, 3.41, 18.739], [0.497, 8.721, 15.288], [4.376, 2.676, 16.753], [7.082, 4.98, 19.979], [5.494, 3.583, 18.685], [6.428, 4.882, 12.088], [3.599, 8.272, 16.169], [3.43, 5.301, 19.811], [1.885, 7.255, 19.304], [10.646, 0.19, 15.531], [3.224, 3.901, 17.407], [6.572, 10.126, 14.554], [10.145, 2.065, 17.765], [7.389, 7.407, 14.63], [1.053, 4.256, 19.22], [6.681, 8.746, 15.492]]}, "run_times": ["melt and quench of 2 cells with the learned potential PET-MAD, 64 runs (174 atoms): 2,381 to 6,620 s each on 4 vCPUs (AMD EPYC, Intel Xeon).", "r²SCAN relaxation, 127 runs (174 atoms): 99 to 1,526 s each on 16 vCPUs (AMD EPYC, Intel Xeon).", "HSE06 single point, 4 runs (174 atoms): 614 to 946 s each on 16 vCPUs (AMD EPYC, Intel Xeon)."]}